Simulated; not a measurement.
{"formula": "Sc6Pd2In", "space_group": "Immm", "property": "Bader charges", "method": {"name": "r²SCAN, with Bader's analysis of the density", "program": "our DFT code", "known_error": "In our tests on over 100 crystals, our DFT code's and VASP's mean charges of an element differed by 0.01 e in the median, and by about 0.3 e at most, in perchlorates, where our DFT code's match a calculation with all the electrons."}, "notes": ["Sites are numbered by element in the order of the structure's list, and are given only where an element's atoms differ by 0.05 e or more.", "A Bader charge is not an oxidation state: in a salt it's usually smaller, and in an alloy it also counts how the atoms share the space.", "Our own script averages the atoms' charges, and gives any maximum of the density on a bond between two like atoms of a non-metal or metalloid to those atoms.", "Electrons between the atoms, as in an electride, count as an atom's unless the density has a maximum there."], "values": {"mean_charges_e": {"Sc": 1.19, "Pd": -2.37, "In": -2.37}, "charges_of_unlike_sites_e": {"Sc1": 0.98, "Sc2": 1.24, "Sc3": 1.34, "Pd1": -2.26, "Pd2": -2.49, "In1": -2.73, "In2": -2.01}, "mean_basin_volumes_Å3": {"Sc": 15.6, "Pd": 30.9, "In": 40.9}}, "structure": {"cell": {"a": 8.957, "b": 9.072, "c": 9.671}, "sites": [["Sc", "8l", 0, 0.2948, 0.237], ["Sc", "8m", 0.2077, 0, 0.1737], ["Sc", "8n", 0.2903, 0.3132, 0], ["Pd", "4g", 0, 0.1549, 0], ["Pd", "4i", 0, 0, 0.3612], ["In", "2b", 0, 0.5, 0.5], ["In", "2d", 0.5, 0, 0.5]], "relaxed_in": "r²SCAN", "starting_structure": "a calculated one from the Alexandria database"}, "ground_state": {"method": "r²SCAN", "program": "our DFT code", "energy_above_hull_meV_per_atom": 38, "magnetic_order": "none"}, "run_times": {"this_property": ["Our DFT code, r²SCAN single point with Bader charges (18 atoms, 6×6×6 k-mesh): 33 s on 16 vCPUs (Intel Xeon)."]}}